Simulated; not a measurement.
{"formula": "NaTl3Ga2I6", "space_group": "C2/m", "property": "electric field gradients and quadrupole couplings", "method": {"name": "r²SCAN+rVV10", "program": "dft", "known_error": "In our tests on 74 crystals, 83 quadrupole couplings of various elements lay typically 10% from the measured ones, and within 25% four times in five, though small ones can be far off."}, "notes": ["The gradients are for atoms at rest. Vzz is the tensor's principal value of largest size. A coupling is the size of eQVzz/h, for the isotope's tabulated quadrupole moment Q (Stone, IAEA, INDC(NDS)-0833, 2021). A site's number counts its element's sites in the structure's order.", "Spin–orbit coupling is left out, which can move the gradients at and beside Tl and I. In our tests it moved some heavy elements' by next to nothing, and Bi's in Bi₂Se₃ by over half.", "We haven't compared a gradient at Tl1 and Tl2 with measurement, so the known error doesn't cover it.", "The remaining notes are on the crystal's structure and ground state.", "Without spin–orbit coupling, the gap in r²SCAN+rVV10 of a halide of Tl or Pb is typically about 10% too narrow.", "With spin–orbit coupling a gap in r²SCAN+rVV10 is usually too narrow, so it needn't be nearer the real one than the gap without."], "caution": "Some of these results are doubtful; see the notes after them.", "structure": {"cell": {"a": 8.158, "b": 14.112, "c": 8.34, "beta": 109.01}, "sites": [["Na", "2a", 0, 0, 0], ["Tl", "2d", 0, 0.5, 0.5], ["Tl", "4h", 0, 0.1686, 0.5], ["Ga", "4g", 0, 0.3336, 0], ["I", "4i", 0.2507, 0, 0.7691], ["I", "8j", 0.2387, 0.1639, 0.2256]], "relaxed_in": "r²SCAN+rVV10", "starting_structure": "a calculated one from the Alexandria database"}, "values": {"sites": {"Na": {"Vzz_1e21_V_per_m2": 0.085, "asymmetry": 0.64, "isotope": "23Na", "quadrupole_coupling_size_MHz": 0.213, "highest_NQR_line_MHz": 0.114}, "Tl1": {"Vzz_1e21_V_per_m2": -3.46, "asymmetry": 0.84}, "Tl2": {"Vzz_1e21_V_per_m2": -2.88, "asymmetry": 0.19}, "Ga": {"Vzz_1e21_V_per_m2": 0.3, "asymmetry": 0.42, "isotope": "69Ga", "quadrupole_coupling_size_MHz": 1.26, "highest_NQR_line_MHz": 0.647}, "I1": {"Vzz_1e21_V_per_m2": -5.08, "asymmetry": 0.12, "Vzz_axis": "along its bonds to Na and Tl", "isotope": "127I", "quadrupole_coupling_size_MHz": 84.5, "highest_NQR_line_MHz": 25.3}, "I2": {"Vzz_1e21_V_per_m2": -5.3, "asymmetry": 0.07, "Vzz_axis": "along its bonds to Na and Tl", "isotope": "127I", "quadrupole_coupling_size_MHz": 88.2, "highest_NQR_line_MHz": 26.4}}}, "ground_state": {"method": "r²SCAN+rVV10", "program": "dft", "energy_above_hull_meV_per_atom": 74, "magnetic_order": "none"}, "notes_on_the_results": {"notes": ["By Löwdin's projections, I1's p orbital along the axis of Vzz holds 1.81 electrons, and the two across it 1.72 each on average; I2's p orbital along the axis of Vzz holds 1.82 electrons, and the two across it 1.72 each on average. These counts move charge from anions to cations, so they compare only between sites with like neighbours, and to about 0.03 electron. In our tests an imbalance of under 0.2 electron followed the gradient poorly.", "Where the asymmetry is near 1, Vzz's sign and axis say little."]}, "run_times": {"this_property": ["r²SCAN+rVV10 single point with electric field gradients (12 atoms, 100 k-points): 18 s on 16 vCPUs (Intel Xeon).", "r²SCAN+rVV10 single point (12 atoms, 100 k-points): 17 s on 16 vCPUs (Intel Xeon).", "Together these used 9.3 vCPU-minutes."]}}